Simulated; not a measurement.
{"formula": "C3H14FGe2InN2O7", "space_group": "P-1", "property": "relaxed structure and formation energy", "method": {"name": "r²SCAN+rVV10", "program": "dft", "known_error": "On molecular and organic crystals with hydrogen in our tests, none with a Hubbard U, it put 14 formation energies 0.1 eV per atom below their measured enthalpies, and made volumes 5% too small, on average. Its competing phases and elements may have used any of our builds. Put on one zero, their energies agreed within 0.13 meV per atom in nine of ten, but about one magnetic run in fifty ended in another state."}, "notes": ["The hull is built from a list of measured and predicted phases of these elements, in the same method. Most of those were relaxed by a learned potential and then loosely by DFT, which in a few left the potential's cell as it was.", "The formation energy leaves out zero-point energy, which matters with so much hydrogen, and in our tests those of compounds rich in N–H bonds lay 0.06 to 0.19 eV per atom below their measured enthalpies.", "An organic compound can lie far above the hull and still keep, since its bonds change only over high barriers.", "The groups are judged by their atoms' distances, and leave out bonds to metals.", "A label such as N1 counts that element's sites, in the structure's order.", "Our list of phases has no other structure of this formula, so none was compared.", "The gap in r²SCAN+rVV10 is typically 20 to 30% too narrow, by our tests."], "caution": "Some of these results are doubtful; see the notes after them.", "values": {"formation_energy_eV_per_atom": -0.925, "energy_above_hull_meV_per_atom": 70, "cohesive_energy_eV_per_atom": 4.16, "band_gap_eV": 4.06, "gap_is_direct": false, "least_direct_gap_eV": 4.14, "density_g_per_cm3": 2.83, "volume_Å3_per_atom": 9.19, "magnetic_order": "none", "covalent_groups_of_non_metals_per_formula_unit": {"C3H10N2": 1, "H2O": 2}, "dimensions_of_bonding": 2, "is_polar": false, "nearest_neighbours_Å": {"H–O": 0.97, "N–H": 1.02, "H–C": 1.09, "Ge–O": 1.7, "Ge–F": 1.75, "In–O": 2.12}, "neighbours": {"N1 and N2": "2 H at 1.02 Å (107 to 108° apart), 1 C at 1.48 Å and 1 In at 2.25 to 2.28 Å (C–N–In 107 to 108°)", "H1, H4, H5, H6, H7 and H10": "1 C at 1.09 to 1.10 Å", "H2": "1 N at 1.02 Å, facing 1 O at 2.41 Å (N–H···O 144°)", "H3 and H8": "1 N at 1.02 Å, facing 1 O at 2.04 to 2.23 Å (N–H···O 141 to 148°)", "H9": "1 N at 1.02 Å, facing 1 O at 1.92 Å (N–H···O 171°)", "H11": "1 O at 0.97 Å, facing 1 F at 1.92 Å (O–H···F 163°)", "H12 and H14": "1 O at 0.98 Å, facing 1 O at 1.76 to 1.79 Å (O–H···O 168 to 173°)", "H13": "1 O at 0.99 Å, facing 1 O at 1.72 Å (O–H···O 161°)", "In": "4 O at 2.12 to 2.21 Å and 2 N at 2.25 and 2.28 Å [InO₄N₂ octahedron, angles 79 to 99°]", "Ge1": "3 O (1 at 1.70, 1 at 1.75 and 1 at 1.76 Å) and 1 F at 1.75 Å [GeO₃F tetrahedron, angles 101 to 118°]", "Ge2": "4 O at 1.72 to 1.79 Å [GeO₄ tetrahedron, angles 104 to 117°]", "C1": "2 H at 1.09 Å (109° apart), 1 N at 1.48 Å and 1 C at 1.52 Å (N–C–C 113°)", "C2": "3 H at 1.09 Å and 1 C at 1.52 Å", "C3": "1 H at 1.10 Å, 1 N at 1.48 Å and 2 C at 1.52 Å", "O1": "1 Ge at 1.73 Å and 2 In at 2.15 and 2.21 Å", "O2 and O7": "1 Ge at 1.70 to 1.72 Å and 1 In at 2.12 to 2.14 Å (Ge–O–In 124 to 129°)", "O3 and O6": "2 Ge at 1.75 to 1.79 Å (128 to 129° apart)", "O4 and O5": "2 H at 0.97 to 0.99 Å (105 to 108° apart)", "F": "1 Ge at 1.75 Å"}, "shortest_distances_of_other_pairs_Å": {"Ge–Ge": 3.18, "In–In": 3.37, "In–Ge": 3.37}, "lowest_mixture_of_other_formulas": [{"formula": "NH4F·NH3", "space_group": "Pca2_1", "share_of_atoms": 0.333, "formation_energy_eV_per_atom": -0.725, "structure_is_from": "the Materials Project"}, {"formula": "In(OH)3", "space_group": "R-3", "share_of_atoms": 0.233, "formation_energy_eV_per_atom": -1.411, "structure_is_from": "the Materials Project"}, {"formula": "GeO2", "space_group": "P4_2/mnm", "share_of_atoms": 0.2, "formation_energy_eV_per_atom": -1.903, "structure_is_from": "the Materials Project"}, {"formula": "CH4", "space_group": "I-43m", "share_of_atoms": 0.167, "formation_energy_eV_per_atom": -0.258, "structure_is_from": "the Materials Project"}, {"formula": "C", "share_of_atoms": 0.067}], "energy_above_that_mixture_meV_per_atom": 70}, "measured": ["Measured at an unlisted temperature: a = 7.032 Å, b = 7.542 Å, c = 11.232 Å, α = 100.46°, β = 93.65° and γ = 91.06° (Zhou et al., Inorganic Chemistry, 2009; COD 4303773). The relaxed volume is 5.6% smaller. In the measured cell, the relaxed fractional coordinates put the farthest atom 0.63 Å from its measured place.", "Measured: volume 9.74 Å³/atom (293 K, diffraction)."], "structure": {"cell": {"a": 7.021, "b": 7.664, "c": 10.453, "alpha": 100.74, "beta": 93.16, "gamma": 91.42}, "sites": [["N", "2i", 0.1051, 0.0231, 0.2635], ["N", "2i", 0.1387, 0.6486, 0.1697], ["H", "2i", 0.0072, 0.4416, 0.6109], ["H", "2i", -0.0152, 0.0935, 0.2553], ["H", "2i", 0.0014, 0.5988, 0.1602], ["H", "2i", 0.0754, 0.1453, 0.6577], ["H", "2i", 0.1193, 0.9497, 0.4494], ["H", "2i", 0.1863, 0.6517, 0.4983], ["H", "2i", 0.2235, 0.4717, 0.37], ["H", "2i", 0.2107, 0.1126, 0.3053], ["H", "2i", 0.2255, 0.5456, 0.1397], ["H", "2i", 0.341, 0.7596, 0.3165], ["H", "2i", 0.3885, 0.3357, 0.5396], ["H", "2i", 0.3658, 1.0562, 0.6053], ["H", "2i", 0.4787, 0.1775, 0.446], ["H", "2i", 0.433, 0.9931, 0.7335], ["In", "2i", 0.1619, 0.8733, 0.0602], ["Ge", "2i", 0.3514, 0.5735, 0.828], ["Ge", "2i", 0.3564, 0.2201, 0.9486], ["C", "2i", 0.0762, 0.8918, 0.3485], ["C", "2i", 0.1456, 0.5933, 0.3967], ["C", "2i", 0.1881, 0.7244, 0.309], ["O", "2i", 0.1496, 0.1098, 0.9782], ["O", "2i", 0.1749, 0.7155, 0.8718], ["O", "2i", 0.2822, 0.3536, 0.8338], ["O", "2i", 0.3673, 0.2127, 0.4977], ["O", "2i", 0.3653, 0.9521, 0.6477], ["O", "2i", 0.4204, 0.3769, 0.0945], ["O", "2i", 0.4607, 0.9081, 0.1125], ["F", "2i", 0.3967, 0.5548, 0.6635]], "relaxed_in": "r²SCAN+rVV10", "before_relaxation": {"source": "a measured one from the Crystallography Open Database", "space_group": "P-1", "cell": {"a": 7.032, "b": 7.542, "c": 11.232, "alpha": 100.46, "beta": 93.65, "gamma": 91.06}, "sites": [["N", "2i", 0.1078, 0.0376, 0.2421], ["N", "2i", 0.1381, 0.6573, 0.1739], ["H", "2i", 0.0003, 0.4172, 0.6207], ["H", "2i", 0.0101, 0.1111, 0.2347], ["H", "2i", 0.0212, 0.6038, 0.1623], ["H", "2i", 0.0717, 0.1135, 0.6847], ["H", "2i", 0.0927, 0.9795, 0.4078], ["H", "2i", 0.163, 0.678, 0.4716], ["H", "2i", 0.2081, 0.5134, 0.3716], ["H", "2i", 0.2124, 0.1061, 0.2715], ["H", "2i", 0.2247, 0.5725, 0.1541], ["H", "2i", 0.3103, 0.782, 0.3156], ["H", "2i", 0.345, 0.312, 0.565], ["H", "2i", 0.374, 0.995, 0.629], ["H", "2i", 0.404, 0.188, 0.474], ["H", "2i", 0.483, 0.951, 0.732], ["In", "2i", 0.1594, 0.8708, 0.0583], ["Ge", "2i", 0.3481, 0.5728, 0.8371], ["Ge", "2i", 0.3609, 0.2165, 0.9525], ["C", "2i", 0.0636, 0.9174, 0.3249], ["C", "2i", 0.1324, 0.6183, 0.3894], ["C", "2i", 0.1745, 0.7474, 0.3027], ["O", "2i", 0.1513, 0.1064, 0.9758], ["O", "2i", 0.1673, 0.7041, 0.8895], ["O", "2i", 0.2936, 0.3479, 0.8429], ["O", "2i", 0.3475, 0.2061, 0.5363], ["O", "2i", 0.4231, 0.9223, 0.6654], ["O", "2i", 0.4261, 0.3699, 0.0885], ["O", "2i", 0.4575, 0.9129, 0.106], ["F", "2i", 0.3725, 0.5651, 0.6822]]}}, "notes_on_the_results": {"notes": ["DFT reaches this structure both by itself and after a learned potential has taken the relaxation's first steps. No distortion of lower symmetry was looked for, except any that an order of spins or orbitals brings, so the crystal may be unstable against one.", "The crystal's relaxation moved far from the starting structure.", "Its volume ends 6% smaller and its cell's c ends 7% shorter than in the measured structure from which it began. The calculation leaves out thermal and zero-point expansion.", "Through its 2 N and 4 O, In shares an edge with 1 In, and corners with 4 Ge. Through its 3 O and 1 F, Ge1 shares corners with 1 In and 2 Ge (Ge–O–Ge 128 to 129°). Through its 4 O, Ge2 shares corners with 3 In and 2 Ge (Ge–O–Ge 128 to 129°). That count leaves out C.", "The strongest bonds, judged by their lengths, form layers and separate H₂O groups, and the shortest contact between those is H–O at 1.72 Å. That joins two of one kind of part, and not parts of different kinds. Between atoms other than H it is O–O at 2.67 Å.", "The formation energy is relative to N₂ molecules, H₂ molecules, fcc In, diamond Ge, graphite, O₂ molecules and F₂ molecules.", "No moments survive from a start with parallel spins.", "The band gap is indirect, from a point near k = (0.39, −0.19, 0.21) to Γ. The least direct gap lies at Γ. Here k is in the reciprocal axes of the conventional cell."]}, "run_times": {"relaxation_and_ground_state": ["The learned potential PET-MAD, first guess at the structure, which DFT may not use (60 atoms): 47 s on 4 vCPUs (AMD EPYC).", "r²SCAN+rVV10 single point, 2 runs (60 atoms, 18 k-points, spin-polarised): 15 to 17 s each on 16 vCPUs (AMD EPYC).", "r²SCAN+rVV10 relaxation, 4 runs (60 atoms): from 13 s (12 k-points, 9 steps) to 36 s (18 k-points, 12 steps) on 16 vCPUs (AMD EPYC), summing to 95 s.", "r²SCAN+rVV10 single point with band energies, 2 runs (60 atoms, 18 k-points): 14 s (bands at 22 k-points) and 26 s (bands at 81 k-points) on 16 vCPUs (AMD EPYC).", "Together these used 48 vCPU-minutes."]}}